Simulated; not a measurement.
{"formula": "TcSi", "space_group": "P2_13", "property": "electron–phonon coupling and superconductivity", "method": {"name": "Harmonic phonons and their coupling to the electrons by linear response in r²SCAN, without spin–orbit coupling, and then the isotropic Eliashberg equations, with an assumed μ* of 0.13, the conventional value (arXiv:cond-mat/9604124), which we take at the phonons' root mean square energy", "program": "dft", "known_error": "In our tests on 39 superconductors it gave 0.3 to 5.5 times the measured transition temperature, and typically 1.3 times, on 20 its λ was typically 1.5 times the value inferred from experiment, and a few metals that hardly superconduct, or don't, got transitions of up to 12 K."}, "notes": ["The mesh of phonons stands for a supercell 14 Å wide. The electrons' smearing of 0.4 eV, with which the phonons were calculated, can hide a weak charge-density wave. For the sums over the Fermi surface, the phonons and their coupling were interpolated onto a much denser mesh.", "Our own script gets the gap at 0 K, which is Δ and not 2Δ, from the isotropic transition by Mitrović's fit, the coherence length from that gap, and the penetration depth from λ and the plasma energy, as means over directions for a crystal without defects."], "caution": "Some of these results are doubtful; see the notes after them.", "values": {"electron_phonon_coupling_lambda": 0.57, "lambda_by_the_element_that_moves": {"Tc": 0.39, "Si": 0.18}, "three_lowest_branches_share_of_lambda_percent": 32, "most_strongly_coupled_share_of_the_zone_that_gives_half_of_lambda_percent": 43, "superconducting_temperature_K": 2.9, "superconducting_temperature_at_other_mu_star_K": {"0.10": 4.4, "0.16": 1.7}, "superconducting_temperature_anisotropic_K": 3.0, "superconducting_temperature_by_mcmillans_formula_K": 3.2, "superconducting_temperature_by_allen_and_dynes_formula_K": 3.3, "superconducting_gap_meV": 0.44, "gap_spread_percent": 26, "london_penetration_depth_nm": 77, "coherence_length_nm": 86, "sommerfeld_coefficient_with_phonon_enhancement_mJ_per_K2_per_mol_of_formula_units": 4.8, "states_of_both_spins_at_fermi_level_per_eV_per_atom": 0.64, "plasma_energy_eV": 3.2, "root_mean_square_fermi_speed_1e6_m_per_s": 0.28, "coupling_weighted_logarithmic_mean_phonon_energy_meV": 21, "coupling_weighted_root_mean_square_phonon_energy_meV": 25, "lambda_times_mean_square_phonon_energy_meV2": 370, "phonon_energy_below_which_half_of_lambda_lies_meV": 21, "highest_phonon_energy_meV": 55}, "structure": {"cell": {"a": 4.745}, "sites": [["Tc", "4a", 0.1153, 0.1153, 0.1153], ["Si", "4a", 0.4051, 0.4051, 0.4051]], "relaxed_in": "r²SCAN", "starting_structure": "a calculated one from the Materials Project"}, "ground_state": {"method": "r²SCAN", "program": "dft", "energy_above_hull_meV_per_atom": 0, "magnetic_order": "none"}, "notes_on_the_results": {"notes": ["The anisotropic transition temperature is from equations that let the gap vary over the Fermi surface, and follow the density of states away from the Fermi level. At a quarter of that temperature, the middle 90% of the states at the Fermi level have gaps of 0.38 to 0.50 meV, a spread of 26% of their mean.", "With an eighth of the points on the mesh for the Fermi surface, λ comes out 1% lower, and the transition 0.1 K lower. The full mesh's density of states is within 3% of the converged one. The phonons' own mesh wasn't refined. The phonons were calculated directly at none of the wavevectors that would double the primitive cell, so an instability there could be missed."]}, "run_times": {"this_property": ["r²SCAN single point, 2 runs (8 atoms): 3 s (5×5×5 k-mesh) and 9 s (864 k-points) on 4 vCPUs (Intel Xeon 6975P-C).", "r²SCAN relaxation (8 atoms, 432 k-points, 4 steps): 8 s on 4 vCPUs (Intel Xeon 6975P-C).", "r²SCAN DFPT electron–phonon coupling with its ground state, Boltzmann resistivity and Eliashberg equations (8 atoms, 6×6×6 k-mesh, 3×3×3 q-mesh, 18×18×18 fine k- and q-mesh): 8.9 min on 60 vCPUs (Intel Xeon).", "Together these used 8.9 vCPU-hours."]}}